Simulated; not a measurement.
{"formula": "Gd2Ni2In", "space_group": "Cmmm", "property": "relaxed structure and formation energy", "method": {"name": "r²SCAN", "program": "dft", "known_error": "On alloys and other crystals with few anions or none in our tests, it missed measured formation enthalpies by 0.05 eV per atom and volumes by 1.5% on average. Its competing phases and elements may have used one too. Put on one zero, their energies agreed within 0.13 meV per atom in nine of ten, but about one magnetic run in fifty ended in another state."}, "notes": ["A learned potential took the relaxation's first steps, and DFT finished it. No distortion of lower symmetry was looked for, except any that an order of spins or orbitals brings, so the crystal may be unstable against one.", "The hull is built from a list of measured and predicted phases of these elements, in the same method. Most of those were relaxed by a learned potential and then loosely by DFT, which in a few left the potential's cell as it was.", "In our tests the cohesive energies of 22 transition metals missed by 0.4 eV per atom on average, and a compound carries its elements' errors in proportion.", "The states at the Fermi level are averaged over about 0.1 eV.", "r²SCAN can choose the wrong magnetic order in a metal."], "structure": {"cell": {"a": 3.902, "b": 14.232, "c": 3.727}, "sites": [["Gd", "4i", 0, 0.1375, 0], ["Ni", "4j", 0, 0.3004, 0.5], ["In", "2c", 0.5, 0, 0.5]], "relaxed_in": "r²SCAN", "before_relaxation": {"source": "a calculated one from the Materials Project", "space_group": "Cmmm", "cell": {"a": 3.874, "b": 14.24, "c": 3.763}, "sites": [["Gd", "4i", 0, 0.137, 0], ["Ni", "4j", 0, 0.2997, 0.5], ["In", "2c", 0.5, 0, 0.5]]}}, "values": {"formation_energy_eV_per_atom": -0.482, "energy_above_hull_meV_per_atom": 0, "cohesive_energy_eV_per_atom": 4.43, "band_gap_eV": 0.0, "states_at_fermi_level_per_eV_per_atom": 0.6, "unenhanced_sommerfeld_coefficient_mJ_per_K2_per_mol_of_atoms": 1.41, "density_g_per_cm3": 8.77, "volume_Å3_per_atom": 20.7, "magnetic_order": "antiferromagnetic", "kind_of_order_is_decided_in_this_method": true, "net_moment_μB_per_formula_unit": 0.0, "dimensions_of_bonding": 3, "is_polar": false, "nearest_neighbours_Å": {"Ni–Ni": 2.42, "Gd–Ni": 2.84, "Ni–In": 2.84}, "neighbours": {"Gd": "6 Ni (4 at 2.84 and 2 at 2.97 Å), 4 In at 3.33 Å and 4 Gd (2 at 3.73 and 2 at 3.75 Å)", "Ni": "2 Ni at 2.42 Å (107° apart), 6 Gd (4 at 2.84 and 2 at 2.97 Å) and 1 In at 2.84 Å", "In": "2 Ni at 2.84 Å (180° apart) and 8 Gd at 3.33 Å"}, "shortest_distances_of_other_pairs_Å": {"In–In": 3.73}, "lowest_mixture_of_other_formulas": [{"formula": "Gd11Ni4In9", "space_group": "Cmmm", "share_of_atoms": 0.533, "formation_energy_eV_per_atom": -0.569, "structure_is_from": "the Materials Project"}, {"formula": "GdNi2", "space_group": "Fd-3m", "share_of_atoms": 0.467, "formation_energy_eV_per_atom": -0.334, "structure_is_from": "the Materials Project"}], "energy_above_that_mixture_meV_per_atom": -22}, "measured": ["The measured magnetic order of its Gd atoms is antiferromagnetic, down to 1.9 K, by magnetic and heat-capacity measurements (quoted by Baran et al., arXiv:2207.05651, 2022).", "A real order can be non-collinear, or repeat over a longer distance than any of the few arrangements that are calculated."], "notes_on_the_results": {"notes": ["The formation energy is relative to ferromagnetic hcp Gd, ferromagnetic fcc Ni and tetragonal In.", "Learned potentials relaxed some other structures of this formula and put them higher, and DFT didn't calculate them, so one may still be lower. The nearest are in space groups Pbam and P4/mbm, and are estimated to lie about 15 and 25 meV per atom higher.", "The relaxed crystal is itself among the listed phases, one from the Materials Project, and the Materials Project or the COD lists a sample in its space group."]}, "run_times": {"relaxation_and_ground_state": ["r²SCAN single point, 14 runs (spin-polarised): from 11 s (5 atoms, 120 k-points) to 35 s (10 atoms, 240 k-points, light settings) on 4 vCPUs (AMD EPYC), summing to 5.4 min.", "r²SCAN single point, 5 runs (10 atoms, spin-polarised): from 10 s (280 k-points, light settings) to 21 s (480 k-points) on 16 vCPUs (AMD EPYC), summing to 73 s.", "r²SCAN relaxation, 2 runs (spin-polarised): 14 s (5 atoms, 384 k-points, 5 steps) and 34 s (10 atoms, 480 k-points, 4 steps) on 16 vCPUs (AMD EPYC).", "r²SCAN single point with band energies (10 atoms, 480 k-points, bands at 193 k-points, spin-polarised): 35 s on 16 vCPUs (AMD EPYC).", "Together these used 63 vCPU-minutes."]}}